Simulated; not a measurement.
{"formula": "MgZn2Te3", "space_group": "Cc", "property": "point defect", "of": {"defect": "Tm on Zn's site", "site": ["Zn", "4a", 0.0005, 0.2537, 0.4993]}, "method": {"name": "HSE06 supercell at one k-point, with the atoms held where r²SCAN+rVV10 left them after a search in PBEsol, and corrected for its size, with the 4f electrons of Tm held in the core, as many as Tm³⁺ has", "program": "VASP 6.6.1, with our DFT code for the band gap and the permittivities, and pydefect 0.10.1 for the correction", "known_error": "This sort of defect wasn't checked systematically, but donors' levels deeper than 0.1 eV were 0.3 eV from measured ones on average, and anion vacancies' 0.5 eV; any level at which the 4f shell of Tm gains or loses an electron is missing, and so is any charge that needs one."}, "notes": ["Charges from +1 to −3 were calculated, in a supercell of 48 atoms whose images lie 11.6 Å apart. There, at one mean-value k-point, away from Γ, VASP relaxed 21 defect structures with PBEsol, and then, with r²SCAN+rVV10, the best at each charge that the defect held. A relaxation stops, often at its first step in the second functional, once it is predicted to gain under 4 meV more in the first or 8 meV in the second, and that gain is counted. One that runs out of steps may have up to 50 meV left. The size correction (after Kumagai and Oba) uses a static permittivity of 9.2 to 9.3 by axis. Of two sites it is on the one that is lowest at a charge of +1, by 0.04 eV in PBEsol. Its other charges were started only there, and on another site its levels may differ.", "The 4f electrons of Tm are held in the core, so any band edge, level or trapping that they would bring is left out.", "This Tm has its usual valence at a charge of +1, so at −1 the last electrons may be trapped on the host's atoms beside it. Only the nearest neighbours are listed, so longer bonds may be left out.", "The remaining notes are on the crystal's structure and ground state.", "The gap in r²SCAN+rVV10 is typically 20 to 30% too narrow, by our tests.", "With spin–orbit coupling a gap in r²SCAN+rVV10 is usually too narrow, so it needn't be nearer the real one than the gap without."], "caution": "Some of these results are doubtful; see the notes after them.", "structure": {"cell": {"a": 7.594, "b": 13.187, "c": 7.57, "beta": 109.24}, "sites": [["Mg", "4a", 0, 0.0854, 0], ["Zn", "4a", 0.0005, 0.2537, 0.4993], ["Zn", "4a", 0.0011, 0.417, -0.0005], ["Te", "4a", 0.3681, 0.4094, 0.1139], ["Te", "4a", 0.3702, 0.2424, 0.6284], ["Te", "4a", 0.3875, 0.082, 0.1295]], "relaxed_in": "r²SCAN+rVV10", "starting_structure": "a calculated one from the Alexandria database"}, "values": {"host_band_gap_eV": 2.59, "stable_charges": [1, -1], "transition_levels": [{"charges": "+1/-1", "above_valence_band_eV": 2.11, "below_conduction_band_eV": 0.48}]}, "ground_state": {"method": "r²SCAN+rVV10", "program": "our DFT code", "energy_above_hull_meV_per_atom": 15, "magnetic_order": "none"}, "notes_on_the_results": {"notes": ["VASP then ran HSE06 on six of the defect's structures and on the perfect cell, with the atoms held. Those are the states that were stable in r²SCAN or might become so, and the hybrid hasn't tested any other charge. The valence-band top is the perfect cell's highest level, moved by r²SCAN's step from its k-point to the true top, and the gap of 2.6 eV is HSE06's by our DFT code. These values leave out spin–orbit coupling, which narrows the ground state's gap by 0.25 eV.", "As the Fermi level rises through the gap, the defect's charge goes from +1 to −1. (+1/−1) lies 2.11 eV above the valence-band top and 0.48 eV below the conduction-band bottom. It takes more than one electron at once (negative U), and there the charge 0 lies 0.37 eV higher.", "Counting from the valence-band top, the study from r²SCAN+rVV10's energies, in the same gap, has (+1/−1) at 2.00 eV.", "At a charge of +1, it has 4 Te at 2.88 Å, where Zn had 4 Te at 2.65 Å. At a charge of −1, it has 1 Zn at 2.84 Å and 4 Te at 2.89 to 3.01 Å, where Zn had 4 Te at 2.65 Å, and lies 0.4 Å off the site, and one Zn atom has moved 1.7 Å towards the defect's site.", "HSE06 often makes so wide a gap too narrow, by a few tenths of an eV or, in the widest, by over 2 eV, so levels may lie further from one edge or both than is given, and one just inside the true gap may be missed."]}, "run_times": {"this_property": ["Our DFT code, r²SCAN single point, 2 runs (12 atoms): 14 s (3×3×3 k-mesh) and 23 s (5×5×5 k-mesh) on 4 vCPUs.", "Our DFT code, r²SCAN single point with band energies, 3 runs (12 atoms): from 13 s (3×3×3 k-mesh, bands at 5 k-points) to 76 s (4×4×4 k-mesh, bands at 4 k-points) on 4 vCPUs, summing to 1.9 min.", "Our DFT code, HSE06 single point with band energies (12 atoms, 3×3×3 k-mesh, bands at 3 k-points): 2.2 min on 16 vCPUs (AMD EPYC).", "Our DFT code, r²SCAN DFPT Γ-point phonons, permittivity and Born charges with their ground state (12 atoms, 36 k-points, 6×6×6 k-mesh for the density and further k-points of its own for the field's response): 9 s on one H100 GPU.", "pydefect, finite-size charge corrections, 33 runs: 2 to 3 s each on 4 vCPUs, summing to 71 s.", "Its runs, timed or not, include those on the perfect crystal, and the semilocal search for the defect's structures."]}}